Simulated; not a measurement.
{"formula": "Pt5B2", "space_group": "C2/c", "property": "plasma frequency and Fermi velocity", "method": {"name": "r²SCAN", "program": "The DFT code and BoltzTraP2 26.3.1", "known_error": "In our tests on 28 metals, its plasma frequencies missed the measured ones by 13% in the median and were mostly too high, most of all in the magnets Fe and FeSn, at 1.7 and 2.6 times the measured."}, "notes": ["BoltzTraP2 interpolated the bands from 2353 irreducible k-points. The sums over the Fermi surface are at 300 K, without spin–orbit coupling. The plasma frequency is Drude's, unscreened. All electrons are taken to have one mean free path λ, which isn't calculated. Correlations that make electrons heavier are left out."], "structure": {"cell": {"a": 12.976, "b": 5.129, "c": 5.482, "beta": 95.93}, "sites": [["Pt", "4e", 0, 0.0593, 0.25], ["Pt", "8f", 0.0959, 0.4182, 0.9209], ["Pt", "8f", 0.2125, 0.0444, 0.3204], ["B", "8f", 0.1128, 0.2026, 0.5744]], "relaxed_in": "r²SCAN", "starting_structure": "a calculated one from the Alexandria database"}, "values": {"plasma_frequency_eV": 3.57, "rms_fermi_velocity_1e5_m_per_s": 4.52, "resistivity_times_mean_free_path_1e-16_ohm_m2": 18.5, "lowest_plasma_frequency_eV": 3.18, "highest_plasma_frequency_eV": 3.79, "resistivity_times_mean_free_path_along_best_axis_1e-16_ohm_m2": 16.3, "resistivity_times_mean_free_path_along_worst_axis_1e-16_ohm_m2": 22.3}, "ground_state": {"method": "r²SCAN", "program": "dft", "energy_above_hull_meV_per_atom": 72, "magnetic_order": "none"}, "notes_on_the_results": {"notes": ["The plasma frequency is 3.79 eV along b, 3.70 at 4° from [10−1] and 3.18 at 26° from the normal to the ab plane, with a root mean square of 3.57. On their own k-mesh, these sums have 0.31 states per eV and atom at the Fermi level.", "The resistivity times λ is 16.3 × 10⁻¹⁶ Ω m² along b, 17.8 at 10° from [10−1] and 22.3 at 32° from the normal to the ab plane, with a harmonic mean of 18.5.", "The remaining notes are on the crystal's structure and ground state.", "Another structure of this formula, one from Alexandria in space group C2/c too but with its atoms arranged differently, lies 34 meV per atom below the crystal."]}, "run_times": {"this_property": ["r²SCAN single point with band energies, 9 runs (14 atoms, 240 k-points): from 15 s (bands at 119 k-points) to 34 s (bands at 894 k-points) on 16 vCPUs (AMD EPYC), summing to 4.0 min.", "BoltzTraP2, band interpolation and Boltzmann transport, 4 runs (14 atoms, 7 bands): from 5 s (119 irreducible k-points) to 29 s (2,353 irreducible k-points) on 4 vCPUs (AMD EPYC), summing to 47 s.", "Together these used 68 vCPU-minutes."]}}